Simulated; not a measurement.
{"formula": "Cs6Au3ClF2", "space_group": "C2/m", "property": "electric field gradients and quadrupole couplings", "method": {"name": "r²SCAN+rVV10", "program": "dft", "known_error": "These runs use's own PAW data, which differ from the ground state's."}, "notes": ["The gradients are for atoms at rest. Vzz is the tensor's principal value of largest size. A coupling is the size of eQVzz/h, for the isotope's tabulated quadrupole moment Q (Stone, IAEA, INDC(NDS)-0833, 2021). A site's number counts its element's sites in the structure's order.", "Spin–orbit coupling is left out, which can move the gradients at and beside Au. In our tests it moved some heavy elements' by next to nothing, and Bi's in Bi₂Se₃ by over half.", "The remaining notes are on the crystal's structure and ground state.", "In our tests on compounds of Rh, Ir, Pd, Pt or Au with oxygen or a halogen, the gap in r²SCAN+rVV10 was typically 30 to 50% narrower than HSE06's, which may itself be too wide."], "caution": "Some of these results are doubtful; see the notes after them.", "values": {"sites": {"Cs1": {"Vzz_1e21_V_per_m2": 2.14, "asymmetry": 0.99, "isotope": "133Cs", "quadrupole_coupling_size_MHz": 0.178, "highest_NQR_line_MHz": 0.034}, "Cs2": {"Vzz_1e21_V_per_m2": -4.56, "asymmetry": 0.79, "isotope": "133Cs", "quadrupole_coupling_size_MHz": 0.378, "highest_NQR_line_MHz": 0.076}, "Au1": {"Vzz_1e21_V_per_m2": 5.33, "asymmetry": 0.89, "Vzz_axis": "at 37° to its shortest bond (to Cs)", "isotope": "197Au", "quadrupole_coupling_size_MHz": 70.5, "highest_NQR_line_MHz": 39.6}, "Au2": {"Vzz_1e21_V_per_m2": -17.1, "asymmetry": 0.34, "Vzz_axis": "along b (towards a neighbouring Au)", "isotope": "197Au", "quadrupole_coupling_size_MHz": 226, "highest_NQR_line_MHz": 115}, "Cl": {"Vzz_1e21_V_per_m2": -1.03, "asymmetry": 0.03, "isotope": "35Cl", "quadrupole_coupling_size_MHz": 2.03, "highest_NQR_line_MHz": 1.01}, "F": {"Vzz_1e21_V_per_m2": 0.71, "asymmetry": 0.37}}}, "structure": {"cell": {"a": 8.132, "b": 13.012, "c": 8.45, "beta": 105.32}, "sites": [["Cs", "4i", 0.1893, 0, 0.686], ["Cs", "8j", 0.2508, 0.3118, 0.7289], ["Au", "2a", 0, 0, 0], ["Au", "4g", 0, 0.3882, 0], ["Cl", "2d", 0, 0.5, 0.5], ["F", "4h", 0, 0.1741, 0.5]], "relaxed_in": "r²SCAN+rVV10", "starting_structure": "a calculated one from the Alexandria database"}, "ground_state": {"method": "r²SCAN+rVV10", "program": "dft", "energy_above_hull_meV_per_atom": 81, "magnetic_order": "none"}, "notes_on_the_results": {"notes": ["By Löwdin's projections in the DFT code, Au1's d orbitals hold 9.81 electrons, and dxy + dx²−y² − (dxz + dyz)/2 − dz² is +0.02, with z along the axis of Vzz; Au2's d orbitals hold 9.80 electrons, and dxy + dx²−y² − (dxz + dyz)/2 − dz² is 0.00, with z along the axis of Vzz. These counts move charge from anions to cations, so they compare only between sites with like neighbours, and to about 0.03 electron. A positive imbalance makes Vzz more positive, but uneven p orbitals, which aren't counted, often outweigh it.", "The gradient at Au1 and Au2 is less sure than the known error says. Those of linear gold(I) were 11 to 38% too small, and those of square-planar gold(III) up to 1.9 mm/s off, most of all where the measured one is near zero.", "Where the asymmetry is near 1, Vzz's sign and axis say little.", "The remaining notes are on the crystal's structure and ground state.", "The crystal's relaxation moved far from the starting structure."]}, "run_times": {"this_property": ["r²SCAN+rVV10 single point with electric field gradients (12 atoms, 100 k-points): 24 s on 4 vCPUs (Intel Xeon).", "r²SCAN+rVV10 single point (12 atoms, 100 k-points): 9 s on 16 vCPUs (AMD EPYC).", "Together these used 4.0 vCPU-minutes."]}}